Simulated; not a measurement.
{"title": "First ligand exchange, on β-Si₃N₄(0001) with 6.0 NH₂ and 6.0 NH per nm²: Ti(C₅Me₅)(OMe)₃ binds at N–H and loses OMe as MeOH", "sort": "first ligand exchange", "process": "Steps of this sort occur in a precursor's half-cycle of atomic layer deposition. These molecules and this surface are one of many combinations that were calculated for comparison, and need not be a working process.", "equation": "N–H* + Ti(C₅Me₅)(OMe)₃ → N–Ti(C₅Me₅)(OMe)₂* + MeOH", "notation": "A star marks what is bound to the surface. C₅Me₅ is pentamethylcyclopentadienyl and OMe is methoxo.", "surface": "β-Si₃N₄(0001) with 6.0 NH₂ and 6.0 NH per nm²", "molecules": ["Ti(C₅Me₅)(OMe)₃, trimethoxo(pentamethylcyclopentadienyl)titanium", "MeOH, methanol"], "series": [{"series": "on several surfaces: Ti(C₅Me₅)(OMe)₃ binds at X–H and loses OMe as MeOH", "what_changes": "the surface", "here": "β-Si₃N₄(0001) with 6.0 NH₂ and 6.0 NH per nm²"}, {"series": "on β-Si₃N₄(0001) with 6.0 NH₂ and 6.0 NH per nm²: a precursor of Ti binds at N–H and loses OMe as MeOH", "what_changes": "the rest of the precursor", "here": "Ti(C₅Me₅)(OMe)₃"}], "method": {"slab": "The slab was cut from the bulk crystal, with five atomic planes. Its lowest layers are held at the bulk's places, and their cut bonds are capped with H. Its top was annealed with the learned potential PET-MAD-S 1.6, and r²SCAN+rVV10 then chose among several forms. The cell has r²SCAN+rVV10's own lattice constants. The crystal's own narrow channels run straight through the slab, to its held back. For this record DFT relaxed all but the 60 held atoms of the slab's 159 (Si₄₅N₆₉H₄₅), in a periodic cell of 13.16 by 13.16 Å at 120° (1.50 nm²) that is 30 Å high. Any DFT that went into making the slab beforehand, as for its lattice constants, was done in our DFT code, another plane-wave PAW code.", "dft": "Plane-wave PAW DFT in VASP 6.6.1, with a cutoff of 500 eV, the Γ point alone, Gaussian smearing of 0.01 eV and a dipole correction. Each gas is one molecule in a box, at the same cutoff. The PAW datasets are VASP's C_GW_new, H_GW, N_GW_new, O_GW_new, Si and Ti_sv_GW, whose projectors are applied in real space on slabs. Structures were converged on r²SCAN+rVV10's own forces, to 0.03 eV/Å unless a doubt says otherwise, by our optimiser, in which a learned potential only chooses the next point. Each energy is then a single point from a fresh start, with its total moment held at a whole number. Where a closed shell on a slab had orbitals that polarise easily, or a narrow gap, a start with opposed moments was tried too, and a triplet if that won, if the gap was narrow or, in r²SCAN+rVV10, if one atom had filled and empty levels close together. A molecule with a small gap was tried at other total moments. Other methods began from r²SCAN+rVV10's moments, and on a slab kept an open shell's total. The lowest state is given, and that search can miss a lower one. The values in HSE06-D3(BJ), rev-vdW-DF2 and RPBE are such single points on r²SCAN+rVV10's structures, and not those methods' own minima or saddles. RPBE has no dispersion term, so can put a state that dispersion binds, as it does a large adsorbed molecule, far too high. Short launches in RPBE start each run, seed its spins, and print the charges of r²SCAN+rVV10's orbitals, which they then hold still. Their energies and forces, of which VASP can warn, aren't used.", "search": "Paths were searched with the potential PET-MAD (PET-MAD-S 1.6, learned from r²SCAN without spin), with D3(BJ) added. From 18 choices of reacting atoms it relaxed 224 poses with the bonds half made, tried to climb from 32 of them to saddles, and drove the bonds from 20 other starts, and found 41 paths, repeats included. The choices were of these sorts: at an NH₂ bonded to one Si, with that group's own hydrogen; at an NH bonded to two Si, with that group's own hydrogen; at an NH₂ bonded to one Si, with the proton of a neighbour, an NH bonded to two Si; at an NH bonded to two Si, with the proton of a neighbour, an NH₂ bonded to one Si; at an NH bonded to two Si, with that group's own hydrogen, from a start that also touches an NH₂ bonded to one Si; at an NH₂ bonded to one Si, with that group's own hydrogen, from a start that also touches an NH bonded to two Si; at an NH₂ bonded to one Si, with that group's own hydrogen, from a start that also touches an NH₂ bonded to one Si. A second learned potential made 172 further searches for saddles and relaxed 200 poses of the adsorbed gas. 9 of the lowest paths were then tried in DFT. The record gives one that runs downhill from the gas if there is one, and otherwise the lowest, preferring those without side reactions. Each saddle has a negative curvature in DFT, and was followed down on both sides. A lower path, or another reaction altogether, may exist. Any barrier between the gas and the path's start wasn't searched for in DFT.", "clusters": "A value “on a cluster” is the slab's in HSE06-D3(BJ), plus the named method's less HSE06-D3(BJ)'s on C13H29NO3SiTi, which is cut from each structure around the reacting atoms, with H on its 3 cut bonds. A gas is its own cluster. Those runs are PySCF's, all-electron and scalar-relativistic (X2C), with density fitting and no counterpoise correction. The functionals are in x2c-TZVPPall with added diffuse functions, and the VV10 and rVV10 terms are evaluated on densities that were converged without them. Whatever the cluster leaves out, such as most of a molecule's binding by dispersion, stays the hybrid's. As a test of the cut, the change from r²SCAN+rVV10 to HSE06-D3(BJ) in the barrier differs by 0.02 eV between cluster and slab, or 1% of that value. In six other cases, ωB97M-V's values on a cluster lay a mean 0.07 eV (6%) from its values on the whole slab in our DFT code, mostly binding more, and 0.19 eV (25%) for one adsorption.", "zero_point_terms": "They are harmonic, from the vibrations of 10 atoms at and around the reacting bonds, with all the others held. Each is for r²SCAN+rVV10's own states, and needn't suit a method whose value is between others. None is given for a value whose free molecule isn't wholly among those atoms. DFT's are from central differences of 0.03 Å, which soften the turning of an X–H, so that a free H₂'s or HF's reads up to about 200i cm⁻¹. "}, "known_errors": ["This sort of step missed our check against measurements. Against 4 measured apparent activation energies, of silanes with silica's OH and of water with Al–CH₃, with zero-point terms added, r²SCAN+rVV10 was off by 0.27 eV on average (31% of their mean size), and too low in 2. On the same structures the error was 0.26 eV (30%) in HSE06-D3(BJ), 0.28 eV (33%) in rev-vdW-DF2, 0.48 eV (56%) in RPBE. Of 5 differences over 0.3 eV between those cases, r²SCAN+rVV10 had the right sign in 3, and was off by 0.45 eV (55%) on average. One reference was measured in supercritical CO₂, and one is our slope through two measured rates. No barrier of a metal precursor, or on a nitride, was checked. As a rough test of energies, one molecule's ligand exchanges in r²SCAN+rVV10 released this share of a whole cycle's measured heat, which includes the film's condensation: 72% for Al₂O₃. These checks, and any counts of repeated searches, are from calculations in our DFT code, another code. On our DFT code's structures for 81 cases, VASP's barriers and energies differed from that code's by a mean 0.016 eV in r²SCAN+rVV10 (1.4% of their mean size), by 0.009 eV or less in HSE06-D3(BJ) and RPBE (under 1%), and by 0.031 eV in rev-vdW-DF2 (3%). In the 38 quickest of 64 cases that were repeated whole, r²SCAN+rVV10's values differed by a median 0.013 eV (1%). But three of those searches ended with another path or site, and had values up to fourfold, or 1.5 eV, apart.", "In 97 random steps of this kind, searched with one potential, a second search with twice the tries found a path more than 0.1 eV lower, or one with no barrier, in 16, where barriers averaged 0.9 eV. Three slower ones hadn't ended, and neither search can find a mechanism that wasn't among its routes.", "In our DFT code, a finer k-mesh moved barriers and reaction energies by under 0.01 eV on average (under 1%), and by 0.17 eV at most.", "Energies are electronic ones, extrapolated to no smearing, with no zero-point, thermal or entropy terms and no spin–orbit coupling. They hold for this slab and coverage, and the slab's size wasn't varied for this case."], "reacting_bonds": {"site_and_mechanism": "at an NH₂ bonded to one Si, with that group's own hydrogen", "bonds_to_form": ["H137–O187", "Ti160–N134"], "bonds_to_break": ["N134–H137"], "bonds_free_to_break_or_stay": ["Ti160–O187"]}, "outcome": "One saddle was found on the path.", "values": [{"quantity": "barrier", "definition": "The energy of the saddle less that of the adsorbed complex. The path itself starts 0.38 eV above the latter, and no barrier between those two was calculated.", "eV": {"r²SCAN+rVV10": 1.31, "HSE06-D3(BJ)": 1.42, "rev-vdW-DF2": 1.4, "RPBE": 2.45, "ωB97M-V on a cluster": 1.43}, "agreement": "The slab's 3 methods with dispersion span 0.11 eV, or 8% of r²SCAN+rVV10's value.", "zero_point_term_to_add_eV": {"r²SCAN+rVV10": -0.09}}, {"quantity": "saddle's energy from the gas", "definition": "The energy of the saddle less that of the reactants apart. It's negative where the saddle lies below the gas's level.", "eV": {"r²SCAN+rVV10": 0.39, "HSE06-D3(BJ)": 0.43, "rev-vdW-DF2": 0.59, "RPBE": 2.79, "ωB97M-V on a cluster": 0.45}, "agreement": "The slab's 3 methods with dispersion agree on the sign, and span 0.20 eV, or 51% of r²SCAN+rVV10's value. RPBE, without dispersion, has the same sign as r²SCAN+rVV10."}, {"quantity": "reverse barrier", "definition": "The energy of the saddle less that of the path's end.", "eV": {"r²SCAN+rVV10": 0.78, "HSE06-D3(BJ)": 0.98, "rev-vdW-DF2": 0.82, "RPBE": 1.11, "ωB97M-V on a cluster": 0.95}, "agreement": "The slab's 3 methods with dispersion span 0.20 eV, or 26% of r²SCAN+rVV10's value.", "zero_point_term_to_add_eV": {"r²SCAN+rVV10": -0.06}}, {"quantity": "largest rise", "definition": "Each method's own largest rise from one state to a later one, between the reactants and the products, among the states that it calculated. In r²SCAN+rVV10 it's from the adsorbed complex to the saddle.", "eV": {"r²SCAN+rVV10": 1.31, "HSE06-D3(BJ)": 1.42, "rev-vdW-DF2": 1.4, "RPBE": 2.79, "ωB97M-V on a cluster": 1.43}, "agreement": "The slab's 3 methods with dispersion span 0.11 eV, or 8% of r²SCAN+rVV10's value.", "zero_point_term_to_add_eV": {"r²SCAN+rVV10": -0.09}}, {"quantity": "adsorption energy", "definition": "The energy of the adsorbed complex less that of the reactants apart. It's negative where the gas binds, before it reacts. Only places near the reacting sites were searched.", "eV": {"r²SCAN+rVV10": -0.93, "HSE06-D3(BJ)": -0.99, "rev-vdW-DF2": -0.81, "RPBE": 0.34, "ωB97M-V on a cluster": -0.97}, "agreement": "The slab's 3 methods with dispersion agree on the sign, and span 0.18 eV, or 19% of r²SCAN+rVV10's value. RPBE, without dispersion, has the opposite sign to r²SCAN+rVV10."}, {"quantity": "reaction energy", "definition": "The energy of the products apart less that of the reactants apart. It's negative where the step releases energy. The surface after was relaxed from this path's end, and may not be in its lowest form.", "eV": {"r²SCAN+rVV10": 0.12, "HSE06-D3(BJ)": -0.07, "rev-vdW-DF2": 0.24, "RPBE": 1.64, "ωB97M-V on a cluster": -0.03}, "agreement": "The slab's 3 methods with dispersion disagree on the sign, and span 0.31 eV, or 258% of r²SCAN+rVV10's value. RPBE, without dispersion, has the same sign as r²SCAN+rVV10. ωB97M-V on a cluster has the opposite sign to r²SCAN+rVV10."}, {"quantity": "reaction energy before anything leaves", "definition": "The energy of the path's end less that of the reactants apart.", "eV": {"r²SCAN+rVV10": -0.39, "HSE06-D3(BJ)": -0.55, "rev-vdW-DF2": -0.22, "RPBE": 1.68, "ωB97M-V on a cluster": -0.49}, "agreement": "The slab's 3 methods with dispersion agree on the sign, and span 0.33 eV, or 85% of r²SCAN+rVV10's value. RPBE, without dispersion, has the opposite sign to r²SCAN+rVV10."}, {"quantity": "desorption energy of what leaves", "definition": "The energy of the products apart less that of the path's end. It includes the surface's relaxation afterwards, and no barrier to it was searched for.", "eV": {"r²SCAN+rVV10": 0.51, "HSE06-D3(BJ)": 0.48, "rev-vdW-DF2": 0.46, "RPBE": -0.04, "ωB97M-V on a cluster": 0.46}, "agreement": "The slab's 3 methods with dispersion agree on the sign, and span 0.05 eV, or 10% of r²SCAN+rVV10's value. RPBE, without dispersion, has the opposite sign to r²SCAN+rVV10.", "zero_point_term_to_add_eV": {"r²SCAN+rVV10": -0.04}}], "rate_constants": {"about": "log₁₀ of rates in s⁻¹ over one saddle at one site, by harmonic transition-state theory. Each takes its method's energies, and r²SCAN+rVV10's quantum vibrations of the atoms that the zero-point terms cover, with those under 50 cm⁻¹ raised to that. The spread is that of the methods with dispersion. It isn't the whole error, since tunnelling, other paths, anharmonic motion and the other atoms' entropy are left out. None is given where a barrier is too low for the theory, or from a molecule that the method binds by under 3kT. They haven't been checked against measurements, and aren't rates of growth or etching.", "tables": [{"of": "From the adsorbed complex over the saddle. The molecule can desorb instead, so this doesn't rank gases by how readily they react.", "rates": [{"celsius": 100, "log10_per_second": {"r²SCAN+rVV10": -4.8, "HSE06-D3(BJ)": -6.2, "rev-vdW-DF2": -6.0, "RPBE": null, "ωB97M-V on a cluster": -6.4}, "spread_in_decades": 1.6}, {"celsius": 200, "log10_per_second": {"r²SCAN+rVV10": -1.4, "HSE06-D3(BJ)": -2.5, "rev-vdW-DF2": -2.3, "RPBE": null, "ωB97M-V on a cluster": -2.6}, "spread_in_decades": 1.2}, {"celsius": 300, "log10_per_second": {"r²SCAN+rVV10": 0.9, "HSE06-D3(BJ)": 0.0, "rev-vdW-DF2": 0.1, "RPBE": null, "ωB97M-V on a cluster": -0.1}, "spread_in_decades": 1.0}, {"celsius": 400, "log10_per_second": {"r²SCAN+rVV10": 2.5, "HSE06-D3(BJ)": 1.7, "rev-vdW-DF2": 1.8, "RPBE": null, "ωB97M-V on a cluster": 1.6}, "spread_in_decades": 0.9}]}, {"of": "Backwards from the path's end over the saddle. The molecule can desorb instead, so this doesn't rank gases by how readily they react.", "rates": [{"celsius": 100, "log10_per_second": {"r²SCAN+rVV10": 1.4, "HSE06-D3(BJ)": -1.2, "rev-vdW-DF2": 0.9, "RPBE": null, "ωB97M-V on a cluster": -0.9}, "spread_in_decades": 2.6}, {"celsius": 200, "log10_per_second": {"r²SCAN+rVV10": 3.4, "HSE06-D3(BJ)": 1.3, "rev-vdW-DF2": 3.0, "RPBE": null, "ωB97M-V on a cluster": 1.6}, "spread_in_decades": 2.1}, {"celsius": 300, "log10_per_second": {"r²SCAN+rVV10": 4.7, "HSE06-D3(BJ)": 3.0, "rev-vdW-DF2": 4.4, "RPBE": null, "ωB97M-V on a cluster": 3.2}, "spread_in_decades": 1.7}, {"celsius": 400, "log10_per_second": {"r²SCAN+rVV10": 5.6, "HSE06-D3(BJ)": 4.2, "rev-vdW-DF2": 5.4, "RPBE": null, "ωB97M-V on a cluster": 4.4}, "spread_in_decades": 1.4}]}]}, "notes": ["A separate search over sites and conformers found no product of this equation alone that lies more than 0.05 eV below this path's.", "HSE06-D3(BJ)'s exact exchange is on VASP's coarser grid (PRECFOCK = Fast). "], "states": {"about": "All of these are r²SCAN+rVV10's, unless a key names another method. An atom's number is its place in the cell, and a bonded neighbour is any atom within about 1.3 times the sum of the covalent radii, which at a saddle can be a mere contact. Energies count from the surface before the step, with any arriving gas far away. An imaginary wavenumber is from DFT's curvature along a direction that the optimiser's model gave, so its size is roughly a lower limit. Stiff vibrations are the harmonic ones above 1300 cm⁻¹, of the atoms around the reacting bonds alone. A slab's gap and edges are those of the whole thin slab at its k-points, surface states and underside included, so they aren't the material's own. Where a molecule has no bound empty level, its LUMO is a state of its box. The dipole is the whole cell's, and is positive where its positive end is on top. Bader's charges are from VASP's smooth valence density, in basins that critic2 found, and in tests lay up to 0.23 e from those of our DFT code (about 6% of Si's, and 10% of H's). Bader's charges are left out where their basins were doubtful, and on a slab with covalent bonds between like atoms, where their signs can mislead. Hirshfeld's are on another scale, and are usually several times smaller. ", "in_order": [{"state": "the surface before the step", "is": "a minimum", "lengths_Å": {"N134–H137": 1.01}, "stiff_vibrations_per_cm": [1526, 3503, 3603], "bonded_neighbours_Å": {"N134": "H140 1.01, H137 1.01, Si86 1.73", "H137": "N134 1.01"}, "bader_charges_e": {"N134": -1.65, "H137": 0.42}, "hirshfeld_charges_e": {"N134": -0.29, "H137": 0.1}, "gap_eV": {"r²SCAN+rVV10": 3.7, "HSE06-D3(BJ)": 4.14}, "band_edges_from_the_vacuum_eV": {"r²SCAN+rVV10": {"highest_filled": -4.24, "lowest_empty": -0.54}, "HSE06-D3(BJ)": {"highest_filled": -4.86, "lowest_empty": -0.73}}, "dipole_e_Å": 0.76}, {"state": "the arriving gas", "is": "a molecule of TiC₁₃H₂₄O₃", "lengths_Å": {"Ti160–O187": 1.83}, "stiff_vibrations_per_cm": [1457, 1476, 1481, 2959, 3018, 3034], "bonded_neighbours_Å": {"Ti160": "O192 1.81, O187 1.83, O197 1.85, C167 2.36, C165 2.38, C169 2.39, C163 2.39, C162 2.41", "O187": "C186 1.40, Ti160 1.83"}, "bader_charges_e": {"Ti160": 2.1, "O187": -1.15}, "hirshfeld_charges_e": {"O187": -0.33}, "homo_lumo_gap_eV": {"r²SCAN+rVV10": 3.83, "HSE06-D3(BJ)": 4.85}}, {"state": "the adsorbed complex", "is": "a minimum off the path, the lowest that was found with the gas whole, which may lie at another site", "energy_eV": -0.93, "lengths_Å": {"Ti160–O187": 1.81, "O187–H155": 2.09, "O192–H137": 2.18}, "bonded_neighbours_Å": {"H137": "N134 1.02", "H155": "N152 1.01", "Ti160": "O187 1.81, O192 1.84, O197 1.85, C167 2.36, C165 2.38, C169 2.39, C163 2.39, C162 2.40", "O187": "C186 1.40, Ti160 1.81", "O192": "C191 1.41, Ti160 1.84"}, "hirshfeld_charges_e": {"H137": 0.08, "H155": 0.08, "O187": -0.3, "O192": -0.29}, "gap_eV": {"r²SCAN+rVV10": 2.39, "HSE06-D3(BJ)": 3.48}, "dipole_e_Å": 0.89}, {"state": "the path's start", "is": "a minimum", "energy_eV": -0.55, "lengths_Å": {"H137–O187": 2.23, "Ti160–N134": 2.38, "N134–H137": 1.02, "Ti160–O187": 1.94}}, {"state": "the saddle", "is": "a saddle", "energy_eV": 0.39, "lengths_Å": {"H137–O187": 1.1, "Ti160–N134": 2.17, "N134–H137": 1.44, "Ti160–O187": 2.24}, "angles_deg": {"N134–H137–O187": 142, "Ti160–O187–H137": 76, "H137–N134–Ti160": 73, "O187–Ti160–N134": 66}, "imaginary_wavenumber_per_cm": 558, "stiff_vibrations_per_cm": [1448, 1477, 1507, 2008, 2990, 3052, 3090, 3411], "bonded_neighbours_Å": {"N134": "H140 1.02, Si86 1.75, Ti160 2.17", "H137": "O187 1.10", "Ti160": "O197 1.85, O192 1.85, O187 2.24, N134 2.17, C167 2.39, C165 2.41, C169 2.42, C162 2.47, C163 2.49", "O187": "H137 1.10, C186 1.41, Ti160 2.24"}, "hirshfeld_charges_e": {"N134": -0.37, "H137": 0.07, "O187": -0.21}, "gap_eV": {"r²SCAN+rVV10": 2.07, "HSE06-D3(BJ)": 3.19}, "dipole_e_Å": 0.9}, {"state": "the path's end", "is": "a minimum", "energy_eV": -0.39, "lengths_Å": {"H137–O187": 0.99, "Ti160–N134": 1.96, "N134–H137": 4.55, "Ti160–O187": 4.92}, "bonded_neighbours_Å": {"N134": "H140 1.02, Si86 1.74, Ti160 1.96", "H137": "O187 0.99", "Ti160": "O197 1.82, O192 1.85, N134 1.96, C169 2.38, C167 2.38, C163 2.40, C162 2.40, C165 2.40", "O187": "H137 0.99, C186 1.41"}, "hirshfeld_charges_e": {"N134": -0.42, "H137": 0.1, "O187": -0.21}, "gap_eV": {"r²SCAN+rVV10": 2.69, "HSE06-D3(BJ)": 3.77}, "dipole_e_Å": 0.78}, {"state": "the surface after the step", "is": "a minimum", "lengths_Å": {"Ti160–N134": 1.96}, "stiff_vibrations_per_cm": [3445], "bonded_neighbours_Å": {"N134": "H140 1.02, Si86 1.74, Ti160 1.96", "Ti160": "O197 1.83, O192 1.83, N134 1.96, C167 2.38, C163 2.38, C169 2.39, C165 2.40, C162 2.40"}, "hirshfeld_charges_e": {"N134": -0.42}, "gap_eV": {"r²SCAN+rVV10": 2.53, "HSE06-D3(BJ)": 3.61}, "band_edges_from_the_vacuum_eV": {"r²SCAN+rVV10": {"highest_filled": -3.99, "lowest_empty": -1.46}, "HSE06-D3(BJ)": {"highest_filled": -4.58, "lowest_empty": -0.97}}, "dipole_e_Å": 0.96}, {"state": "the leaving gas", "is": "a molecule of CH₄O", "lengths_Å": {"H137–O187": 0.96}, "stiff_vibrations_per_cm": [1368, 1466, 1488, 1501, 2982, 3037, 3104, 3794], "bonded_neighbours_Å": {"H137": "O187 0.96", "O187": "H137 0.96, C186 1.42"}, "bader_charges_e": {"H137": 0.61, "O187": -1.17}, "hirshfeld_charges_e": {"H137": 0.16, "O187": -0.24}, "homo_lumo_gap_eV": {"r²SCAN+rVV10": 6.38, "HSE06-D3(BJ)": 7.04}}]}, "structures": {"about": "Positions in Å of the reacting groups and the atoms that hold them, with the vacuum along +z. The slab is periodic in its plane, so two bonded atoms may be printed a cell apart. The minima and saddles are r²SCAN+rVV10's.", "the path's start": "Si86 1.53 9.83 13.04; N134 1.92 8.95 14.55; H137 2.91 8.70 14.60; H140 1.43 8.06 14.49; Ti160 1.78 9.92 16.72; C161 2.74 10.22 20.04; C162 2.21 9.27 19.02; C163 2.94 8.34 18.25; C164 4.40 8.04 18.28; C165 2.02 7.61 17.45; C166 2.41 6.50 16.55; C167 0.70 8.03 17.79; C168 -0.54 7.41 17.25; C169 0.82 9.07 18.75; C170 -0.28 9.75 19.50; H171 2.75 9.76 21.03; H172 2.12 11.11 20.10; H173 3.76 10.54 19.81; H174 4.92 8.62 19.05; H175 4.88 8.22 17.31; H176 4.54 6.98 18.52; H177 1.66 6.31 15.78; H178 2.53 5.56 17.12; H179 3.36 6.69 16.05; H180 -0.58 7.47 16.15; H181 -0.60 6.35 17.52; H182 -1.44 7.91 17.63; H183 -0.16 9.58 20.58; H184 -1.26 9.38 19.21; H185 -0.28 10.84 19.35; C186 4.54 10.88 16.89; O187 3.61 10.15 16.13; H188 4.17 11.89 17.13; H189 5.48 10.99 16.33; H190 4.78 10.40 17.84; C191 -1.07 10.80 16.52; O192 0.03 10.18 15.92; H193 -1.66 10.09 17.12; H194 -1.74 11.21 15.75; H195 -0.77 11.63 17.18; C196 1.58 12.85 17.96; O197 1.76 11.62 17.36; H198 2.51 13.20 18.42; H199 0.81 12.82 18.75; H200 1.27 13.59 17.21", "the saddle": "Si86 1.51 9.81 13.10; N134 1.95 9.05 14.61; H137 3.22 9.31 15.24; H140 1.83 8.04 14.53; Ti160 1.53 9.74 16.63; C161 2.11 10.30 20.05; C162 1.69 9.28 19.06; C163 2.54 8.34 18.44; C164 3.98 8.15 18.75; C165 1.76 7.53 17.57; C166 2.30 6.43 16.73; C167 0.40 7.93 17.71; C168 -0.76 7.27 17.05; C169 0.36 9.02 18.63; C170 -0.85 9.67 19.22; H171 2.48 9.83 20.97; H172 1.29 10.97 20.33; H173 2.92 10.93 19.66; H174 4.46 9.08 19.05; H175 4.52 7.74 17.90; H176 4.08 7.44 19.58; H177 1.65 6.22 15.88; H178 2.39 5.50 17.31; H179 3.28 6.68 16.34; H180 -0.62 7.18 15.97; H181 -0.91 6.25 17.44; H182 -1.69 7.82 17.21; H183 -0.87 9.49 20.30; H184 -1.78 9.28 18.80; H185 -0.86 10.76 19.08; C186 4.79 10.24 16.55; O187 3.71 9.40 16.22; H188 4.49 10.95 17.33; H189 5.13 10.82 15.70; H190 5.62 9.63 16.93; C191 -1.37 10.96 16.37; O192 -0.11 10.42 16.12; H193 -2.04 10.22 16.84; H194 -1.84 11.28 15.43; H195 -1.31 11.83 17.04; C196 1.59 12.55 17.61; O197 2.20 11.40 17.07; H198 2.35 13.15 18.14; H199 0.81 12.29 18.33; H200 1.15 13.16 16.81", "the path's end": "Si86 1.53 9.81 13.07; N134 1.99 9.08 14.58; H137 5.58 11.67 15.63; H140 1.97 8.06 14.51; Ti160 1.61 9.89 16.33; C161 3.49 10.70 19.11; C162 2.69 9.63 18.46; C163 3.22 8.64 17.59; C164 4.64 8.54 17.15; C165 2.17 7.75 17.25; C166 2.31 6.51 16.46; C167 0.98 8.20 17.87; C168 -0.35 7.53 17.76; C169 1.30 9.37 18.62; C170 0.38 10.16 19.50; H171 4.05 10.29 19.96; H172 2.86 11.51 19.50; H173 4.22 11.13 18.42; H174 5.11 9.53 17.04; H175 4.74 8.03 16.19; H176 5.24 7.98 17.88; H177 1.48 6.37 15.77; H178 2.35 5.63 17.11; H179 3.23 6.51 15.87; H180 -0.57 7.25 16.72; H181 -0.37 6.61 18.36; H182 -1.16 8.16 18.11; H183 0.63 10.01 20.55; H184 -0.66 9.87 19.35; H185 0.45 11.24 19.31; C186 6.43 12.74 17.01; O187 6.25 11.51 16.34; H188 5.57 12.99 17.65; H189 6.58 13.57 16.30; H190 7.31 12.66 17.65; C191 -1.33 10.88 16.68; O192 -0.17 10.34 16.13; H193 -1.89 10.14 17.27; H194 -1.99 11.23 15.88; H195 -1.10 11.73 17.34; C196 2.19 12.81 17.07; O197 2.30 11.58 16.41; H198 3.17 13.17 17.39; H199 1.55 12.73 17.96; H200 1.74 13.54 16.39"}, "run_times": ["search for the step's paths with the learned potential PET-MAD and D3(BJ) (200 atoms): 16,833 s on 16 vCPUs (AMD EPYC).", "first guesses at the step's saddles with the learned potential PET-MAD and D3(BJ) (200 atoms): 868 s on 16 vCPUs (Intel Xeon).", "searches for saddles and their ends with a learned potential, and not DFT, 3 runs (200 atoms): 59 to 345 s each on one shared H100.", "relaxations with a learned potential, and not DFT, 2 runs (194 to 200 atoms): 66 to 92 s each on one shared H100.", "checks of the proposed structures with the learned potential PET-MAD and D3(BJ), 2 runs (200 atoms): 155 to 1,346 s each on 8 vCPUs (AMD EPYC, Intel Xeon).", "search for the lowest product with the learned potential PET-MAD and D3(BJ) (200 atoms): 1,297 s on 16 vCPUs (AMD EPYC).", "single points of a molecule or a capped cluster in HSE06-D3(BJ), ωB97M-V, r²SCAN+rVV10, in a triple-zeta basis, in PySCF, 2 runs (6 to 7 atoms): 20 to 28 s each on 8 vCPUs (AMD EPYC, Intel Xeon).", "single points of a molecule or a capped cluster in HSE06-D3(BJ), ωB97M-V, r²SCAN+rVV10, in a triple-zeta basis, in PySCF, 2 runs (41 to 42 atoms): 584 to 651 s each on 16 vCPUs (AMD EPYC, Intel Xeon).", "single points of a molecule or a capped cluster in HSE06-D3(BJ), ωB97M-V, r²SCAN+rVV10, in a triple-zeta basis, in PySCF, 3 runs (48 atoms): 511 to 523 s each on 32 vCPUs (AMD EPYC, Intel Xeon)."]}